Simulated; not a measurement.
{"material": "amorphous SiO₂/largely crystalline HfO₂ with an oxide layer of 50% Ag and 50% Lu, at 10.9×10¹⁴ cations/cm²", "family": "thinner and thicker dipole layers between amorphous silica and largely crystalline hafnia", "design": {"dopant": "Lu", "codopant": "Ag", "share": 50, "cations": 12}, "added_cations_1e14_per_cm2": {"Ag": 5.44, "Lu": 5.44}, "method": "Learned potentials made this structure. NEP89 quenched the two films, and PET-MAD relaxed them, and then, with every mass set to 25 u, melted the middle of the stack at 5000 K, held it at 3200 K for 4.5 ps, cooled it to 1400 K in 9 ps and then to 100 K, and relaxed it. r²SCAN at 500 eV (PAW, Γ point, dipole correction) then relaxed it for up to 12 steps, towards 0.12 eV/Å. Atoms tagged 0 stayed where the potentials put them, and those tagged 2 moved as one body. The undoped stacks' and crystalline oxides' values were calculated beforehand in the DFT code, with the same PAW files. A threshold shift is the vacuum step of a blank, which is the same stack with a layer of HfO₂, less this stack's. The blank's layer has as many cations as this one. What HSE06 adds to the blank is taken from a blank with eight. No cell was tested for whether bonds still join the silica to the hafnia.", "check_against_measurements": "At this dose the method failed its check. With La, Al and Y, mean shifts from the blank were 0.37 V off, where predicting no shift gives 0.29, though the three came out in the measured order. From the stack with no layer, which wasn't the check's zero, they were 0.20 V off. The measured values were interpolated or scaled from other doses, and the other elements and quantities are unchecked at this one. No measured shift was compared for Ag. No measured shift was compared for Lu.", "limits": "There is no silicon channel, gate metal or fixed charge, and the layer was put at the interface by hand. The potentials have no explicit long-range electrostatics. PET-MAD's energies favour large dipoles more than r²SCAN's do, so it probably exaggerates differences between layers. The slab's free faces can set its gap. The melt's height is fixed by an assumed volume for each oxide, which the added thickness mostly repeats.", "note": "This is one small glass. Its step scatters from glass to glass by 0.6 to 1.2 V, depending on the layer, so only the mean of many is a prediction. A state's shares are as the DFT code divides it among the atoms, and another division would give other shares.", "zero_of_the_shifts": "The blank only adds HfO₂ to HfO₂, which should shift nothing, yet its vacuum step lies 0.41 ± 0.05 V from that of the stack with no layer, for an unknown cause. So the zero of these shifts is unsure by about that much, and those from the blank were mostly more negative than the measured ones.", "threshold_shift_of_all_cells_V": {"mean": -1.001, "standard_error": 0.092, "cells": 122, "mean_from_the_stack_with_no_layer": -0.573}, "r2SCAN": {"vacuum_step_hafnia_less_silica_eV": 0.552, "slab_gap_eV": 1.334, "highest_filled_state_shares": {"O": 0.44, "Si": 0.01, "Hf": 0.01, "Ag": 0.53, "Lu": 0.01}, "lowest_empty_state_shares": {"O": 0.41, "Si": 0.07, "Hf": 0.0, "Ag": 0.52, "Lu": 0.0}, "threshold_shift_V": -1.252, "largest_force_left_eV_per_angstrom": 0.66, "dopants": {"Ag": {"effective_coordination_number": 2.74, "oxygen_bond_angstrom": 2.289, "share_of_its_oxygens_on_Si": 0.83, "share_of_its_oxygens_on_Hf": 0.25}, "Lu": {"effective_coordination_number": 5.43, "oxygen_bond_angstrom": 2.197, "share_of_its_oxygens_on_Si": 0.28, "share_of_its_oxygens_on_Hf": 0.76}}, "Si_O_Si_bridges": 42, "oxygens_on_one_Si": 12, "O_O_bonds": 0}, "structure_from_the_learned_potentials": {"cell_angstrom": [10.5, 10.5, 30.0], "elements": "O O O O O O Si Si O Si Si O Si Si O O O Si O O O O O Si O Si O O O O O O Si O O Si Si Si O Si O O O O Si O O O Si O O Si Si Si O Si O O O Si O Si O O O Si O O O Si O O O Hf O Hf O O Hf O O O O O Hf Hf O O O O O O Hf O Hf O O O O Hf O O O O O O Hf Hf Hf Hf O O Hf O O O Hf Hf O O O Hf O O O Hf Hf Hf O Hf O O O Hf Hf O O Hf O O O O O Hf Ag O Lu Ag O O Lu Lu Lu Ag Lu O Ag Ag Lu Ag O O O O O O O O", "tags": "010010110101110000001111100001100101110110010101000011100010001111111111211221122212122212112112111122211112121122222122212122222121121112112111111111111111111111111111", "positions_angstrom": [[6.141, 8.973, 7.308], [0.568, 6.409, 14.509], [9.391, 1.949, 9.068], [10.166, 5.298, 6.262], [1.062, 7.728, 9.828], [6.963, 2.756, 8.421], [8.33, 3.211, 9.204], [8.704, 3.551, 16.614], [1.742, 6.793, 5.49], [4.412, 8.797, 10.524], [8.683, 5.002, 6.868], [8.956, 0.111, 11.111], [6.872, 4.236, 11.771], [3.894, 8.786, 14.347], [5.403, 3.307, 6.463], [3.148, 7.397, 7.667], [1.824, 9.548, 7.991], [3.17, 6.574, 6.262], [3.683, 3.306, 8.441], [4.172, 9.455, 9.057], [5.742, 9.54, 11.028], [6.336, 3.418, 12.988], [9.591, 6.96, 11.333], [0.654, 2.169, 12.42], [4.598, 7.198, 10.273], [0.199, 6.823, 6.012], [8.494, 9.266, 6.584], [4.538, 7.1, 5.534], [6.724, 8.22, 5.013], [5.254, 8.932, 13.455], [7.367, 4.087, 17.331], [7.877, 6.436, 6.647], [0.592, 8.653, 8.578], [0.778, 3.235, 11.226], [10.077, 9.801, 9.061], [9.036, 0.397, 9.553], [0.661, 7.417, 11.361], [6.439, 9.397, 12.499], [7.638, 0.006, 8.822], [7.98, 6.925, 11.39], [1.406, 2.627, 13.764], [3.407, 5.007, 6.514], [8.854, 4.558, 8.442], [1.603, 6.302, 12.092], [5.357, 8.448, 5.951], [7.72, 5.586, 12.339], [4.016, 9.436, 6.293], [1.4, 0.746, 11.953], [8.147, 7.855, 5.802], [7.968, 3.675, 6.183], [6.979, 1.038, 6.475], [7.304, 10.127, 7.296], [1.998, 9.824, 12.397], [5.64, 6.032, 9.798], [4.344, 8.842, 15.854], [4.506, 4.257, 7.429], [0.11, 7.644, 7.414], [5.345, 5.358, 8.343], [7.508, 8.162, 12.304], [3.329, 9.028, 7.742], [9.567, 7.525, 5.034], [6.842, 2.643, 6.811], [7.894, 3.52, 10.723], [7.206, 0.257, 12.899], [3.13, 9.231, 11.368], [8.853, 0.462, 12.705], [5.586, 4.849, 10.918], [0.76, 1.52, 16.16], [7.151, 6.701, 10.004], [1.98, 6.309, 13.752], [0.81, 8.728, 12.285], [9.544, 10.104, 13.837], [10.324, 3.634, 24.985], [6.703, 9.182, 19.823], [10.368, 0.079, 21.345], [10.322, 10.324, 23.46], [5.073, 9.206, 23.173], [7.073, 2.549, 20.513], [5.19, 6.545, 20.903], [5.072, 6.484, 22.973], [5.073, 3.954, 23.163], [6.82, 3.635, 24.983], [10.089, 3.737, 17.493], [8.572, 9.209, 23.167], [5.12, 1.578, 20.683], [6.822, 5.073, 23.454], [10.325, 6.44, 24.925], [10.32, 1.191, 24.937], [3.427, 0.197, 17.509], [1.572, 9.204, 23.168], [10.195, 7.742, 20.999], [3.318, 5.634, 21.228], [1.572, 7.732, 24.557], [1.594, 2.799, 19.238], [10.432, 4.127, 19.478], [8.573, 3.959, 23.171], [5.358, 0.222, 19.173], [8.024, 6.981, 15.688], [8.473, 2.011, 16.251], [5.372, 10.284, 16.82], [5.08, 1.233, 22.976], [8.572, 6.486, 22.971], [3.319, 8.88, 24.987], [6.937, 7.737, 21.22], [3.273, 0.141, 21.216], [4.745, 8.293, 20.188], [8.572, 1.222, 20.899], [1.572, 2.485, 24.562], [6.684, 4.15, 19.231], [5.072, 7.733, 24.56], [1.449, 5.416, 19.249], [10.107, 2.54, 20.69], [10.325, 5.071, 23.454], [3.323, 6.437, 24.929], [1.577, 6.481, 22.971], [10.321, 8.881, 24.984], [3.322, 10.318, 23.459], [8.012, 8.303, 17.091], [6.822, 6.441, 24.928], [6.823, 8.882, 24.986], [8.574, 1.239, 22.976], [1.58, 1.48, 20.865], [1.574, 3.952, 23.167], [8.38, 7.822, 19.116], [3.324, 3.632, 24.984], [3.323, 5.07, 23.454], [8.572, 7.736, 24.556], [5.074, 2.487, 24.558], [3.325, 1.19, 24.928], [8.565, 6.567, 20.815], [1.568, 1.232, 22.979], [6.791, 5.208, 21.264], [5.024, 1.124, 15.46], [6.823, 10.324, 23.461], [2.053, 1.594, 17.586], [6.186, 8.617, 17.933], [5.177, 5.497, 19.172], [8.573, 2.486, 24.562], [9.264, 4.254, 15.215], [10.364, 5.247, 21.322], [6.827, 1.192, 24.936], [8.61, 5.038, 19.433], [6.742, 0.115, 21.392], [1.432, 6.656, 20.835], [2.974, 4.21, 11.857], [3.362, 2.658, 20.979], [10.305, 9.226, 19.421], [6.77, 2.207, 14.824], [1.794, 8.134, 19.589], [2.647, 3.419, 16.991], [9.023, 6.052, 14.279], [3.335, 4.164, 19.315], [3.296, 9.553, 19.358], [4.216, 1.262, 8.892], [9.508, 0.26, 15.841], [7.393, 9.98, 16.161], [3.278, 1.772, 14.541], [4.616, 4.162, 14.016], [1.08, 3.763, 15.571], [2.021, 3.169, 9.621], [2.769, 9.907, 13.831], [2.622, 4.923, 14.272], [9.547, 1.946, 12.755], [8.404, 10.432, 19.41], [3.141, 7.414, 13.934], [1.391, 0.32, 19.18], [5.062, 2.893, 19.08], [9.841, 9.181, 17.23]]}, "structure_after_r2SCAN": {"cell_angstrom": [10.5, 10.5, 30.0], "elements": "O O O O O O Si Si O Si Si O Si Si O O O Si O O O O O Si O Si O O O O O O Si O O Si Si Si O Si O O O O Si O O O Si O O Si Si Si O Si O O O Si O Si O O O Si O O O Si O O O Hf O Hf O O Hf O O O O O Hf Hf O O O O O O Hf O Hf O O O O Hf O O O O O O Hf Hf Hf Hf O O Hf O O O Hf Hf O O O Hf O O O Hf Hf Hf O Hf O O O Hf Hf O O Hf O O O O O Hf Ag O Lu Ag O O Lu Lu Lu Ag Lu O Ag Ag Lu Ag O O O O O O O O", "tags": "010010110101110000001111100001100101110110010101000011100010001111111111211221122212122212112112111122211112121122222122212122222121121112112111111111111111111111111111", "positions_angstrom": [[6.141, 8.973, 7.308], [0.566, 6.144, 14.545], [9.391, 1.949, 9.068], [10.166, 5.298, 6.262], [1.001, 7.705, 9.836], [6.963, 2.756, 8.421], [8.327, 3.208, 9.216], [8.502, 3.628, 16.63], [1.742, 6.793, 5.49], [4.403, 8.794, 10.52], [8.683, 5.002, 6.868], [8.916, 0.055, 11.112], [6.799, 4.188, 11.776], [3.839, 8.758, 14.34], [5.403, 3.307, 6.463], [3.148, 7.397, 7.667], [1.824, 9.548, 7.991], [3.17, 6.574, 6.262], [3.683, 3.306, 8.441], [4.172, 9.455, 9.057], [5.733, 9.542, 11.029], [6.096, 3.349, 12.903], [9.569, 6.914, 11.411], [0.644, 2.195, 12.432], [4.609, 7.207, 10.254], [0.199, 6.823, 6.012], [8.494, 9.266, 6.584], [4.538, 7.1, 5.534], [6.724, 8.22, 5.013], [5.177, 8.826, 13.397], [7.129, 4.181, 17.308], [7.877, 6.436, 6.647], [0.592, 8.653, 8.578], [0.881, 3.336, 11.36], [10.077, 9.801, 9.061], [9.034, 0.397, 9.563], [0.635, 7.408, 11.392], [6.403, 9.34, 12.502], [7.638, 0.006, 8.822], [7.958, 6.859, 11.419], [1.255, 2.508, 13.887], [3.407, 5.007, 6.514], [8.854, 4.558, 8.442], [1.602, 6.339, 12.128], [5.357, 8.448, 5.951], [7.65, 5.526, 12.361], [4.016, 9.436, 6.293], [1.405, 0.782, 11.945], [8.147, 7.855, 5.802], [7.968, 3.675, 6.183], [6.979, 1.038, 6.475], [7.304, 10.127, 7.296], [1.966, 9.833, 12.349], [5.652, 6.041, 9.789], [4.292, 8.983, 15.81], [4.506, 4.257, 7.429], [0.11, 7.644, 7.414], [5.345, 5.358, 8.343], [7.471, 8.1, 12.335], [3.329, 9.028, 7.742], [9.567, 7.525, 5.034], [6.842, 2.643, 6.811], [7.871, 3.506, 10.733], [7.195, 0.189, 12.909], [3.092, 9.229, 11.321], [8.843, 0.465, 12.694], [5.605, 4.847, 10.864], [0.606, 1.641, 16.259], [7.172, 6.703, 10.003], [1.991, 6.201, 13.748], [0.753, 8.772, 12.246], [9.553, 10.188, 13.878], [10.139, 3.77, 25.019], [6.561, 9.304, 19.856], [10.199, 0.224, 21.367], [10.137, 10.46, 23.494], [4.888, 9.342, 23.207], [6.885, 2.675, 20.539], [5.022, 6.693, 20.941], [4.887, 6.62, 23.008], [4.888, 4.09, 23.198], [6.635, 3.771, 25.017], [9.877, 3.862, 17.508], [8.387, 9.345, 23.201], [4.936, 1.689, 20.729], [6.637, 5.209, 23.488], [10.14, 6.576, 24.959], [10.135, 1.327, 24.971], [3.283, 0.292, 17.466], [1.386, 9.34, 23.202], [10.006, 7.868, 21.053], [3.141, 5.769, 21.26], [1.386, 7.868, 24.591], [1.442, 2.943, 19.239], [10.245, 4.256, 19.48], [8.388, 4.095, 23.205], [5.214, 0.347, 19.151], [8.061, 7.032, 15.727], [8.269, 2.08, 16.291], [5.286, 10.392, 16.865], [4.895, 1.369, 23.01], [8.387, 6.622, 23.005], [3.134, 9.016, 25.021], [6.773, 7.866, 21.245], [3.119, 0.281, 21.229], [4.596, 8.434, 20.209], [8.391, 1.36, 20.936], [1.387, 2.621, 24.596], [6.506, 4.273, 19.272], [4.887, 7.869, 24.594], [1.261, 5.547, 19.28], [9.93, 2.673, 20.669], [10.139, 5.207, 23.488], [3.138, 6.573, 24.963], [1.392, 6.617, 23.005], [10.136, 9.017, 25.018], [3.137, 10.454, 23.493], [7.893, 8.362, 17.12], [6.636, 6.577, 24.962], [6.638, 9.018, 25.02], [8.388, 1.375, 23.01], [1.398, 1.621, 20.904], [1.389, 4.088, 23.201], [8.217, 7.94, 19.154], [3.138, 3.768, 25.018], [3.138, 5.206, 23.488], [8.386, 7.872, 24.59], [4.889, 2.623, 24.592], [3.14, 1.326, 24.962], [8.391, 6.677, 20.845], [1.383, 1.368, 23.013], [6.605, 5.335, 21.29], [5.045, 1.335, 15.551], [6.638, 10.46, 23.495], [1.927, 1.71, 17.634], [6.056, 8.734, 17.941], [5.013, 5.633, 19.204], [8.388, 2.622, 24.596], [9.042, 4.287, 15.221], [10.18, 5.366, 21.341], [6.642, 1.328, 24.97], [8.417, 5.151, 19.447], [6.547, 0.242, 21.411], [1.242, 6.774, 20.876], [3.698, 3.616, 12.608], [3.172, 2.8, 21.045], [10.142, 9.354, 19.491], [6.92, 2.171, 14.604], [1.631, 8.264, 19.66], [2.567, 3.507, 16.935], [8.969, 6.083, 14.268], [3.163, 4.325, 19.437], [3.13, 9.676, 19.375], [4.138, 1.287, 8.982], [9.39, 0.34, 15.912], [7.289, 10.027, 16.16], [3.138, 1.649, 14.702], [4.766, 3.836, 15.524], [0.977, 3.848, 15.52], [2.403, 3.404, 10.085], [2.739, 9.879, 13.786], [2.656, 4.818, 14.202], [9.512, 1.956, 12.632], [8.238, 10.569, 19.444], [3.049, 7.38, 14.065], [1.244, 0.449, 19.197], [4.853, 3.016, 19.128], [9.713, 9.246, 17.278]]}, "run_times": ["melt and quench of 2 cells with the learned potential PET-MAD, 64 runs (168 atoms): 2,308 to 5,326 s each on 4 vCPUs (AMD EPYC, Intel Xeon).", "r²SCAN relaxation, 125 runs (168 atoms): 147 to 1,434 s each on 16 vCPUs (AMD EPYC, Intel Xeon).", "HSE06 single point, 4 runs (168 atoms): 546 to 1,213 s each on 16 vCPUs (AMD EPYC, Intel Xeon)."]}